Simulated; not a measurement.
{"formula": "Mn2Ni2IrPtAl2", "space_group": "P-4m2", "property": "magnetic moments under pressure", "method": {"name": "r²SCAN, from cells of slightly less and more volume with the shape and atoms relaxed, at 0 K", "program": "dft", "known_error": "In our tests of r²SCAN on three strongly magnetic metals, the net moment's fall with pressure was within 12% of the measured one in two of them, but three times too small in YFe₂, and in 29 crystals whose d ln m/d ln V was 1 or more, another meta-GGA found no magnetic order in half, and typically differed by a factor of two in the rest."}, "notes": ["The values leave out spin–orbit coupling.", "The remaining notes are on the crystal's structure and ground state.", "r²SCAN can give a metal moments that are too large, or that the real one lacks, and can choose the wrong order."], "caution": "Some of these results are doubtful; see the notes after them.", "values": {"log_moment_slope_with_log_volume": 0.45, "hydrostatic_bulk_modulus_GPa": 186}, "structure": {"cell": {"a": 4.189, "c": 6.043}, "sites": [["Mn", "2g", 0, 0.5, 0.2483], ["Ni", "1a", 0, 0, 0], ["Ni", "1c", 0.5, 0.5, 0.5], ["Ir", "1b", 0.5, 0.5, 0], ["Pt", "1d", 0, 0, 0.5], ["Al", "2g", 0, 0.5, 0.7539]], "relaxed_in": "r²SCAN", "starting_structure": "a calculated one from the Open Quantum Materials Database"}, "ground_state": {"method": "r²SCAN", "program": "dft", "energy_above_hull_meV_per_atom": 26, "magnetic_order": "ferromagnetic"}, "notes_on_the_results": {"notes": ["With 2% less and more volume (steps of 0.02 in ln V), and the shape and atoms relaxed, in the same magnetic order, the pressure changes by +3.89 and −3.56 GPa, which is a bulk modulus of 186 GPa. Each 1% of volume changes a by 0.32% and c by 0.36%.", "The integral of the spin density's size, which is 1.32 μB per atom, changes by −0.92% when squeezed and by +0.87% when stretched, so d ln m/d ln V is 0.45. The net moment changes by −0.069 and +0.061 μB per formula unit.", "Its elastic constants didn't settle whether the structure is mechanically stable, and these results are for it with its symmetry kept."]}, "run_times": {"this_property": ["r²SCAN relaxation in a fixed cell, 7 runs (8 atoms, 810 k-points, spin-polarised): from 14 s (1 step) to 47 s (4 steps) on 16 vCPUs (Intel Xeon), summing to 3.2 min."]}}